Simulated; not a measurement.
{"formula": "Y2Co2SnGeC", "space_group": "Cm", "property": "Mössbauer parameters", "of": {"nucleus": "119Sn"}, "method": {"name": "r²SCAN", "program": "dft", "known_error": "In our tests its isomer shifts missed 27 measured ones by 0.12 mm/s on average, and its splittings were typically a quarter off, and too large for tin(II)."}, "notes": ["The parameters are for atoms at rest. Velocities are for the γ ray of 23.87 keV. The splitting has the sign of eQVzz, for the excited level's tabulated quadrupole moment Q of −132 mb (Stone, IAEA, INDC(NDS)-0833, 2021).", "The hyperfine field rests on the calculated magnetic order, leaves out its orbital and dipolar parts, and isn't given as a value. At Sb in Pd₂MnSb it was 15% too large (Phys. Rev. C 13, OSTI 7362589).", "The isomer shift is against CaSnO₃ or SnO₂, from the density at the nucleus by a straight line that is fitted to the measured shifts of 27 sites. How well it ranks similar crystals hasn't been tested.", "Spin–orbit coupling is left out, which can move the gradients at and beside Sn. In our tests it moved some heavy elements' by next to nothing, and Bi's in Bi₂Se₃ by over half.", "The gradients are those of the magnetic state, whose order, uneven filling of the orbitals or slight distortion can give a site a gradient or an asymmetry that the structure's symmetry forbids.", "The remaining notes are on the crystal's structure and ground state.", "r²SCAN puts the magnetic metals Cr, Fe and Co too low in energy beside many of their compounds, so one that has been made can seem unstable, most of all where that element is among its competing phases.", "r²SCAN can give a metal moments that are too large, or that the real one lacks, and can choose the wrong order."], "structure": {"cell": {"a": 11.034, "b": 3.998, "c": 7.015, "beta": 128.4}, "sites": [["Y", "2a", 0, 0, 0], ["Y", "2a", 0.1111, 0, 0.5681], ["Co", "2a", 0.3605, 0, 0.1815], ["Co", "2a", 0.7303, 0, 0.3377], ["Sn", "2a", 0.3936, 0, 0.577], ["Ge", "2a", 0.72, 0, 0.9863], ["C", "2a", 0.5489, 0, 0.2724]], "relaxed_in": "r²SCAN", "starting_structure": "a calculated one from the Open Quantum Materials Database"}, "values": {"sites": {"Sn": {"isomer_shift_mm_per_s": 1.77, "quadrupole_splitting_mm_per_s": -1.06, "Vzz_1e21_V_per_m2": 12.8, "asymmetry": 0.07, "Vzz_axis": "at 54° to its shortest bond (to Co)", "contact_hyperfine_field_T": null}}}, "ground_state": {"method": "r²SCAN", "program": "dft", "energy_above_hull_meV_per_atom": 41, "magnetic_order": "antiferromagnetic"}, "notes_on_the_results": {"notes": ["At Sn the calculation gives a contact hyperfine field of size 0.0 to 3.3 T.", "By Löwdin's projections, Sn's valence shell holds 1.35 s and 3.11 p electrons, of which the p orbital along the axis of Vzz holds 0.91 electrons, and the two across it 1.10 each on average. These counts move charge from anions to cations, so they compare only between sites with like neighbours, and to about 0.03 electron. In our tests an imbalance of under 0.2 electron followed the gradient poorly. In a few test crystals an s electron was worth about +3.6 mm/s of shift, and a p electron −0.4."]}, "run_times": {"this_property": ["r²SCAN single point with electric field gradients, 2 runs (28 atoms, spin-polarised): 4.4 min (120 k-points) and 14 min (240 k-points) on 16 vCPUs (AMD EPYC).", "r²SCAN single point (28 atoms, 288 k-points, spin-polarised): 16 min on 16 vCPUs (AMD EPYC).", "Together these used 9.4 vCPU-hours."]}}